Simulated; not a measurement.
{"material": "amorphous La₂Si₂O₇", "defect": "Hf in place of La", "method": "These results are calculated by density functional theory, in the hybrid HSE06 unless a key names another functional. The film is modelled by 6 periodic cells, with no surface, which were chosen from 8 for a low energy, a wide gap and few dangling bonds. First the learned potential PET-MAD-S 1.6 quenched them from the melt at about 70 K/ps, with springs to keep hot anions from pairing. r²SCAN then aged each by keeping whichever of over 100 local disturbances lowered it, and r²SCAN+rVV10 relaxed it to zero stress. Plain r²SCAN then relaxed its atoms once more. Each site is a random La atom of a cell. The film only relaxes about the defect, and isn't melted or annealed with it, so an impurity that was there during growth may be bonded otherwise. Our plane-wave PAW DFT code relaxed each charge at fixed volume and spin, first in r²SCAN (500 eV) from distorted starts and from the neighbouring charges' structures, and then in HSE06 (450 eV) from the best of those, at Γ. Spin–orbit coupling and zero-point motion are left out. Charged cells have Kumagai and Oba's correction, and vertical levels that of Gake et al., both in our own code, with the film's dielectric constants from perturbation theory in r²SCAN, at Γ in one to three of its cells.", "known_error": "In our tests, mostly on vacancies, H and main-group guests in oxides and nitrides, a site's thermodynamic level in HSE06 moved by 0.05 eV in VASP at the same structures (root mean square), by 0.2 in a cell four times as large, and by 0.2 with 60% more starts, which moved a mean of six sites by 0.1. Most hardly moved, and a few by 1 eV or more. Those starts moved HSE06's vertical levels by 0.4 eV, and formation energies in both HSE06 and r²SCAN by 0.2, apart from two sites in Si₃N₄. Where we compared them, HSE06's gaps of such cells lay from about 1.5 eV under measured ones (SiO₂ and AlN) to about 1 over (Nb₂O₅), so whether a level near an edge is in a real film's gap isn't settled.", "check_against_measurements": "In HSE06, eleven vertical levels in amorphous oxides were 0.9 eV from measured absorption, photoemission and detrapping energies (root mean square), which misses our bar of 0.6, though an absorption also has the attraction that these leave out. The error in a change was 1.2 eV, against 2.1 for predicting none. HSE06's thermodynamic levels in two silicate glasses failed against redox potentials in melts: under 80% of pairs were in order, and changes were worse than predicting none. A melt compensates each charge and these cells don't, and the errors follow the defect's charge, by about 1 eV for each unit.", "definitions": "A level is the Fermi level at which two relaxed charges are equal in energy, whatever barrier lies between them. A vertical level keeps the atoms of its first charge, and has no attraction between electron and hole. Each method's edges are its own highest filled and lowest empty levels of the same cell with nothing added. They can be tail states, and they and the film's own traps can lie on the miscoordinated atoms that a fast quench leaves. U is the level at which a charge gains an electron less that at which it loses one. It is given only at sites where every carrier is on or beside the defect, and the spin on the Hf changes in both steps with no bond between anions made or broken, so its mean needn't be the difference of the mean levels. A carrier counts as spread if under about half of it lies in a sphere of 15 atoms' volume. So small a cell can't hold a shallow, hydrogen-like state. A state with no unpaired electron is spin-restricted. Each method has its own state of each charge, which is the lowest that it found, except that one with a spread carrier has to be 0.7 eV lower to count, and one with a carrier trapped elsewhere 0.5 eV. Charges that weren't tried can be lower, as the film itself can trap further carriers. A bond is any contact within 0.45 Å of the covalent radii's sum that no third atom bridges at over 80°. Formation energies have the Fermi level at the method's own valence edge, and exchange atoms with hcp Hf and double hcp La. They leave out what the glass itself gained, where undoing the defect shows a gain. If the Hf held all the change, its formal valence would be the charge plus 3. An atom's spin or share is that in its Voronoi cell.", "charges_tried": ["+1", "0", "−1"], "site": "3 of 6", "place_angstrom": [9.19, 1.2, 11.03], "bonds_of_the_La_that_was_there_in_r2scan": "O at 2.36, O at 2.39, O at 2.49, O at 2.53, O at 2.54, O at 2.57, O at 2.63, O at 2.85 Å", "the_host_cells_atoms_by_number_of_bonds_in_r2scan": {"La": {"6": 5, "7": 5, "8": 8, "9": 2}, "O": {"2": 6, "3": 41, "4": 23}, "Si": {"4": 20}}, "structure_before_relaxing_made_from_the_r2scan_host": {"lattice_angstrom": [[11.81, 0.289, 0.08], [0.31, 12.136, 0.123], [0.08, 0.119, 11.095]], "positions_angstrom": {"La1": [2.9, 0.61, 9.01], "La2": [9.07, 11.28, 7.89], "La3": [2.31, 6.81, 6.13], "La4": [4.66, 9.2, 4.37], "La5": [11.25, 7.56, 8.66], "La6": [0.6, 5.82, 1.47], "La7": [6.81, 10.69, 10.8], "La8": [9.57, 10.45, 2.65], "La9": [7.9, 5.48, 3.85], "La10": [0.97, 10.53, 6.26], "La11": [8.56, 6.99, 11.6], "La12": [9.14, 1.71, 4.58], "La13": [5.06, 5.18, 8.79], "La14": [0.87, 11.96, 1.95], "La15": [0.75, 3.51, 7.18], "La16": [2.43, 9.13, 9.3], "La17": [5.68, 0.38, 2.59], "La18": [8.43, 3.97, 7.58], "La19": [3.41, 3.12, 1.04], "O20": [3.61, 7.03, 4.22], "O21": [7.1, 0.71, 9.63], "O22": [8.94, 7.86, 9.38], "O23": [3.94, 8.6, 0.26], "O24": [1.64, 11.87, 4.22], "O25": [6.65, 7.6, 4.76], "O26": [5.0, 1.09, 6.69], "O27": [6.82, 0.6, 4.6], "O28": [8.92, 9.14, 4.76], "O29": [3.34, 6.92, 8.65], "O30": [2.51, 10.79, 0.04], "O31": [4.67, 9.29, 6.69], "O32": [6.91, 8.97, 8.21], "O33": [2.03, 9.01, 4.79], "O34": [6.86, 9.89, 3.4], "O35": [3.17, 5.23, 2.19], "O36": [11.98, 10.16, 3.12], "O37": [2.94, 4.69, 10.07], "O38": [4.77, 1.83, 10.42], "O39": [10.56, 5.8, 10.9], "O40": [9.24, 3.58, 9.91], "O41": [4.37, 11.6, 4.32], "O42": [10.91, 11.25, 0.69], "O43": [5.34, 5.19, 3.84], "O44": [10.7, 5.78, 3.21], "O45": [1.29, 7.5, 2.7], "O46": [10.44, 9.49, 6.88], "O47": [10.03, 0.85, 8.82], "O48": [5.5, 2.84, 2.14], "O49": [9.65, 4.89, 5.37], "O50": [5.05, 7.22, 2.17], "O51": [1.03, 3.55, 1.19], "O52": [6.73, 11.1, 6.85], "O53": [10.39, 2.67, 6.82], "O54": [5.1, 10.7, 8.98], "O55": [7.32, 4.92, 1.54], "O56": [7.09, 2.51, 0.25], "O57": [8.72, 7.52, 6.82], "O58": [2.34, 10.97, 8.01], "O59": [1.3, 5.56, 8.09], "O60": [6.45, 3.23, 8.85], "O61": [10.83, 12.27, 6.54], "O62": [1.3, 6.91, 10.31], "O63": [0.58, 4.98, 5.29], "O64": [9.18, 10.7, 10.1], "O65": [11.88, 3.7, 9.9], "O66": [11.14, 1.9, 0.81], "O67": [4.91, 10.83, 1.3], "O68": [2.7, 1.45, 5.34], "O69": [0.65, 1.19, 7.76], "O70": [4.4, 5.44, 6.44], "O71": [7.17, 6.17, 8.38], "O72": [11.66, 9.65, 9.78], "O73": [9.96, 8.83, 0.77], "O74": [7.87, 11.76, 1.43], "O75": [10.86, 7.32, 5.41], "O76": [6.65, 8.42, 11.42], "O77": [1.23, 8.38, 7.42], "O78": [2.95, 1.18, 2.58], "O79": [3.14, 2.72, 7.54], "O80": [4.57, 3.16, 5.2], "O81": [2.78, 9.71, 2.43], "O82": [7.78, 1.22, 6.79], "O83": [5.24, 6.3, 10.8], "O84": [10.06, 0.36, 3.17], "O85": [8.05, 2.83, 2.81], "O86": [6.83, 4.41, 5.77], "O87": [8.32, 7.65, 2.77], "O88": [1.84, 1.67, 10.84], "O89": [10.46, 5.19, 8.32], "Si90": [5.71, 10.0, 7.66], "Si91": [2.77, 0.45, 4.03], "Si92": [7.58, 8.55, 3.9], "Si93": [3.86, 2.16, 6.22], "Si94": [6.98, 3.34, 1.68], "Si95": [10.54, 10.11, 10.84], "Si96": [2.23, 5.96, 9.38], "Si97": [3.55, 10.04, 1.01], "Si98": [6.31, 2.08, 9.98], "Si99": [10.89, 1.29, 7.54], "Si100": [7.85, 7.6, 8.21], "Si101": [5.18, 7.51, 0.56], "Si102": [0.5, 2.51, 0.08], "Si103": [10.47, 4.58, 9.84], "Si104": [1.49, 8.96, 3.25], "Si105": [4.2, 6.11, 3.05], "Si106": [10.94, 5.74, 4.8], "Si107": [9.76, 8.39, 5.94], "Si108": [5.27, 4.61, 5.38], "Si109": [6.45, 0.54, 6.17], "Hf110": [9.19, 1.2, 11.03]}}, "gap_in_hse06_ev": 5.94, "gap_in_r2scan_ev": 4.68, "levels": [{"charges": "+1/0", "above_valence_edge_in_hse06_ev": 5.45, "below_conduction_edge_in_hse06_ev": 0.48, "above_valence_edge_in_r2scan_ev": 4.56}, {"charges": "0/−1", "above_valence_edge_in_hse06_ev": 3.61, "below_conduction_edge_in_hse06_ev": 2.33, "above_valence_edge_in_r2scan_ev": 2.9}, {"charges": "+1/−1", "above_valence_edge_in_hse06_ev": 4.53, "below_conduction_edge_in_hse06_ev": 1.41, "above_valence_edge_in_r2scan_ev": 3.73}], "vertical_levels": [{"from_charge": "0", "to_charge": "+1", "above_valence_edge_in_hse06_ev": 1.44, "below_conduction_edge_in_hse06_ev": 4.5}, {"from_charge": "0", "to_charge": "−1", "above_valence_edge_in_hse06_ev": 5.19, "below_conduction_edge_in_hse06_ev": 0.75}, {"from_charge": "−1", "to_charge": "0", "above_valence_edge_in_hse06_ev": 2.05, "below_conduction_edge_in_hse06_ev": 3.89}], "u_by_charge_in_hse06_ev": {"0": -1.84}, "states_in_hse06": [{"charge": "+1", "unpaired_electrons": 0, "lowest_of_the_charges_tried_at_fermi_levels": "below 4.53 eV", "formation_energy_in_r2scan_ev": -1.54, "correction_included_in_hse06_ev": 0.11, "bonds_of_the_added_Hf": "O at 2.08, O at 2.13, O at 2.15, O at 2.19, O at 2.23, O at 2.31, O at 2.34, O at 2.86 Å", "unpaired_electrons_tried_in_either_method": [0], "starts": {"HSE06": 1, "r²SCAN": 9}, "largest_force_ev_per_angstrom": 0.037, "relaxed_positions_of_atoms_that_moved_over_0.15_angstrom": {"La2": [9.15, 11.22, 7.76], "La3": [2.18, 6.8, 6.04], "La6": [0.42, 5.71, 1.5], "La7": [6.79, 10.87, 10.72], "La8": [9.56, 10.66, 2.59], "La11": [8.36, 7.02, 11.51], "La12": [9.29, 1.84, 4.6], "La13": [5.07, 5.36, 8.8], "La15": [0.86, 3.42, 7.29], "La16": [2.19, 9.07, 9.46], "O21": [7.44, 0.94, 9.63], "O24": [1.75, 11.78, 4.15], "O25": [6.67, 7.76, 4.66], "O26": [5.21, 1.2, 6.49], "O27": [7.0, 0.59, 4.43], "O28": [9.11, 9.01, 4.53], "O29": [3.27, 6.97, 8.84], "O31": [4.71, 9.48, 6.55], "O33": [1.77, 8.92, 4.69], "O34": [7.1, 9.93, 3.18], "O36": [12.02, 10.21, 2.79], "O38": [5.05, 1.61, 10.67], "O39": [10.31, 5.61, 11.04], "O40": [9.32, 3.25, 9.85], "O41": [4.5, 11.61, 4.2], "O42": [10.7, 11.45, 0.48], "O44": [10.69, 5.68, 3.33], "O45": [1.22, 7.51, 2.46], "O46": [10.48, 9.5, 6.72], "O47": [10.07, 0.75, 8.96], "O49": [9.6, 4.74, 5.44], "O51": [0.9, 3.41, 1.28], "O52": [6.86, 11.13, 6.71], "O53": [10.47, 2.63, 6.99], "O54": [5.27, 10.91, 8.85], "O56": [7.41, 2.46, 0.39], "O57": [8.68, 7.61, 6.71], "O58": [2.34, 10.88, 8.14], "O60": [6.42, 3.39, 9.11], "O61": [11.0, 12.25, 6.69], "O62": [1.1, 6.76, 10.31], "O63": [0.55, 4.82, 5.38], "O64": [9.05, 10.66, 9.94], "O66": [10.9, 1.88, 0.58], "O68": [2.78, 1.3, 5.37], "O69": [0.7, 1.17, 8.0], "O70": [4.32, 5.56, 6.46], "O72": [11.51, 9.59, 9.8], "O73": [9.76, 9.0, 0.8], "O74": [8.13, 12.04, 1.19], "O75": [10.89, 7.17, 5.54], "O76": [6.62, 8.68, 11.49], "O79": [3.2, 2.53, 7.58], "O80": [4.34, 3.3, 5.22], "O82": [7.93, 1.23, 6.66], "O83": [5.53, 6.49, 10.75], "O84": [10.24, 0.47, 3.22], "O85": [8.05, 3.02, 3.02], "O86": [6.7, 4.42, 5.85], "O87": [8.27, 7.46, 2.67], "O89": [10.29, 5.18, 8.43], "Si90": [5.78, 10.11, 7.54], "Si92": [7.69, 8.54, 3.73], "Si95": [10.37, 10.16, 10.78], "Si98": [6.48, 2.16, 10.16], "Si99": [10.96, 1.26, 7.71], "Si101": [5.21, 7.65, 0.55], "Si103": [10.38, 4.47, 9.89], "Si104": [1.44, 8.94, 3.09], "Si106": [10.91, 5.59, 4.91], "Si109": [6.61, 0.56, 6.0], "Hf110": [9.22, 1.16, 10.82]}}, {"charge": "0", "unpaired_electrons": 1, "carriers": "on or beside the defect", "formation_energy_in_r2scan_ev": 3.01, "bonds_of_the_added_Hf": "O at 2.04, O at 2.12, O at 2.13, O at 2.16, O at 2.29, O at 2.31, Si at 3.20 Å", "atoms_with_most_spin": [{"atom": "Si94", "spin": 0.49, "from_the_added_atom_angstrom": 3.2, "bonds": "O at 1.62, O at 1.63, O at 1.65, Hf at 3.20 Å"}, {"atom": "Hf110", "spin": 0.15}], "other_minima": [{"uncorrected_energy_over_this_in_hse06_ev": -0.35, "unpaired_electrons": 1, "carriers": "some trapped elsewhere in the film"}], "unpaired_electrons_tried_in_either_method": [1], "starts": {"HSE06": 2, "r²SCAN": 11}, "largest_force_ev_per_angstrom": 0.039, "relaxed_positions_of_atoms_that_moved_over_0.15_angstrom": {"La1": [2.58, 0.7, 9.03], "La2": [9.17, 10.95, 7.88], "La3": [2.52, 6.77, 6.2], "La6": [0.6, 5.75, 1.33], "La7": [6.49, 11.16, 10.62], "La8": [9.47, 10.56, 2.57], "La9": [8.21, 5.39, 3.87], "La11": [8.33, 7.12, 11.49], "La12": [9.17, 1.57, 4.81], "La13": [5.1, 5.19, 9.06], "La14": [0.7, 11.97, 2.0], "La15": [0.53, 3.59, 7.21], "La16": [2.76, 9.19, 9.1], "La19": [3.5, 3.17, 1.2], "O21": [7.25, 1.45, 10.18], "O22": [8.9, 7.9, 9.18], "O25": [6.52, 7.88, 4.74], "O27": [6.9, 0.49, 4.67], "O28": [8.98, 9.04, 4.64], "O30": [2.48, 10.76, -0.12], "O31": [4.43, 9.12, 6.62], "O32": [6.81, 8.57, 7.8], "O33": [1.94, 8.93, 4.64], "O34": [7.05, 9.99, 3.22], "O35": [3.4, 5.2, 2.22], "O36": [11.93, 10.13, 2.93], "O37": [2.79, 4.91, 10.37], "O38": [4.9, 0.9, 9.56], "O39": [10.38, 5.87, 10.98], "O40": [9.23, 3.44, 10.11], "O42": [10.59, 11.48, 0.52], "O43": [5.51, 5.25, 3.89], "O44": [10.88, 5.68, 3.19], "O45": [1.32, 7.5, 2.43], "O46": [10.48, 9.34, 6.73], "O47": [9.85, 0.84, 9.09], "O48": [5.97, 2.59, 1.97], "O49": [10.02, 4.74, 5.43], "O51": [0.97, 3.44, 1.45], "O52": [6.59, 10.87, 6.81], "O53": [10.23, 2.52, 6.96], "O54": [5.1, 10.17, 8.93], "O55": [7.62, 4.82, 1.57], "O56": [5.06, 3.17, -0.55], "O57": [8.8, 7.29, 6.64], "O58": [2.27, 11.05, 7.89], "O60": [6.28, 3.11, 8.35], "O61": [10.93, 12.16, 6.87], "O62": [1.22, 7.11, 10.21], "O63": [0.83, 5.02, 5.3], "O64": [8.73, 10.81, 10.11], "O65": [11.86, 3.85, 10.16], "O66": [10.86, 1.93, 0.79], "O67": [4.79, 10.97, 1.28], "O69": [0.47, 1.38, 8.1], "O70": [4.64, 5.51, 6.55], "O71": [7.32, 5.95, 8.38], "O72": [11.07, 9.92, 9.45], "O73": [9.8, 8.99, 0.69], "O74": [8.15, 12.24, 1.44], "O75": [10.97, 7.26, 5.27], "O76": [6.64, 8.91, 11.56], "O78": [3.28, 1.26, 2.66], "O80": [4.66, 3.24, 5.31], "O82": [7.77, 0.83, 6.96], "O83": [5.74, 6.65, 10.81], "O84": [10.18, 0.29, 3.38], "O85": [8.25, 3.03, 3.27], "O86": [7.03, 4.44, 5.74], "O87": [8.21, 7.54, 2.72], "O88": [1.67, 1.6, 11.05], "O89": [10.4, 5.1, 8.45], "Si90": [5.65, 9.67, 7.5], "Si94": [7.45, 3.23, 1.84], "Si95": [10.18, 10.29, 10.73], "Si98": [5.9, 2.19, 9.64], "Si99": [10.77, 1.25, 7.83], "Si100": [7.9, 7.4, 8.02], "Si101": [5.3, 7.79, 0.61], "Si102": [0.38, 2.51, 0.28], "Si103": [10.38, 4.57, 10.0], "Si104": [1.43, 8.92, 3.09], "Si105": [4.36, 6.13, 3.08], "Si106": [11.18, 5.67, 4.76], "Si107": [9.81, 8.24, 5.78], "Si108": [5.45, 4.66, 5.45], "Si109": [6.42, 0.33, 6.21], "Hf110": [9.11, 1.32, 11.02]}}, {"charge": "−1", "unpaired_electrons": 0, "carriers": "on or beside the defect", "lowest_of_the_charges_tried_at_fermi_levels": "above 4.53 eV", "formation_energy_in_r2scan_ev": 5.92, "correction_included_in_hse06_ev": 0.11, "bonds_of_the_added_Hf": "O at 2.03, O at 2.14, O at 2.20, O at 2.27, O at 2.37, O at 2.41, Si at 2.81 Å", "unpaired_electrons_tried_in_either_method": [0, 2], "starts": {"HSE06": 1, "r²SCAN": 24}, "largest_force_ev_per_angstrom": 0.007, "relaxed_positions_of_atoms_that_moved_over_0.15_angstrom": {"La1": [2.54, 0.76, 9.0], "La2": [9.19, 10.99, 7.91], "La3": [2.57, 6.8, 6.21], "La6": [0.66, 5.75, 1.29], "La7": [6.5, 11.14, 10.65], "La8": [9.42, 10.51, 2.57], "La9": [8.27, 5.28, 3.83], "La11": [8.33, 7.06, 11.52], "La12": [9.15, 1.53, 4.8], "La13": [5.08, 5.18, 9.05], "La14": [0.64, 11.94, 1.97], "La15": [0.41, 3.66, 7.07], "La16": [2.75, 9.21, 9.1], "La18": [8.33, 3.83, 7.7], "La19": [3.56, 3.18, 1.24], "O21": [7.24, 1.43, 10.13], "O22": [8.89, 7.86, 9.2], "O24": [1.68, 11.99, 4.09], "O25": [6.48, 7.88, 4.79], "O27": [6.9, 0.42, 4.67], "O30": [2.47, 10.75, -0.12], "O31": [4.42, 9.11, 6.62], "O32": [6.8, 8.51, 7.78], "O33": [1.95, 8.93, 4.64], "O34": [7.01, 9.94, 3.23], "O35": [3.43, 5.21, 2.23], "O36": [11.91, 10.1, 2.95], "O37": [2.79, 4.94, 10.37], "O38": [4.87, 0.86, 9.55], "O39": [10.41, 5.9, 10.93], "O40": [9.22, 3.5, 10.05], "O42": [10.55, 11.45, 0.56], "O43": [5.53, 5.26, 3.9], "O44": [10.93, 5.71, 3.14], "O45": [1.33, 7.49, 2.43], "O46": [10.46, 9.34, 6.75], "O47": [9.85, 0.87, 9.09], "O48": [6.01, 2.6, 2.0], "O49": [10.21, 4.73, 5.43], "O51": [1.0, 3.43, 1.46], "O52": [6.59, 10.84, 6.83], "O53": [10.18, 2.52, 6.93], "O54": [5.11, 10.12, 8.94], "O55": [7.73, 4.78, 1.59], "O56": [5.03, 3.14, -0.56], "O57": [8.83, 7.26, 6.66], "O58": [2.25, 11.07, 7.9], "O60": [6.22, 3.08, 8.33], "O61": [10.95, 12.17, 6.88], "O62": [1.23, 7.13, 10.19], "O63": [0.94, 5.15, 5.23], "O64": [8.71, 10.74, 10.1], "O65": [11.87, 3.87, 10.19], "O66": [10.88, 1.93, 0.8], "O67": [4.78, 10.96, 1.3], "O69": [0.45, 1.47, 8.05], "O70": [4.67, 5.5, 6.55], "O71": [7.31, 5.92, 8.39], "O72": [11.08, 9.91, 9.48], "O73": [9.79, 8.95, 0.7], "O74": [8.05, 12.14, 1.39], "O75": [10.96, 7.31, 5.21], "O76": [6.65, 8.87, 11.54], "O78": [3.3, 1.29, 2.67], "O80": [4.71, 3.23, 5.31], "O82": [7.75, 0.82, 6.96], "O83": [5.71, 6.62, 10.82], "O84": [10.14, 0.24, 3.34], "O85": [8.27, 2.99, 3.33], "O86": [7.07, 4.43, 5.75], "O87": [8.2, 7.5, 2.76], "O88": [1.66, 1.59, 11.05], "Si90": [5.65, 9.63, 7.51], "Si94": [7.61, 3.1, 1.74], "Si95": [10.16, 10.27, 10.75], "Si98": [5.86, 2.15, 9.62], "Si99": [10.76, 1.28, 7.83], "Si100": [7.9, 7.36, 8.03], "Si101": [5.3, 7.78, 0.61], "Si102": [0.38, 2.51, 0.29], "Si103": [10.41, 4.59, 9.98], "Si104": [1.42, 8.91, 3.09], "Si105": [4.39, 6.14, 3.09], "Si106": [11.27, 5.74, 4.7], "Si107": [9.8, 8.24, 5.79], "Si108": [5.49, 4.65, 5.46], "Si109": [6.41, 0.29, 6.21], "Hf110": [9.0, 1.4, 11.13]}}]}